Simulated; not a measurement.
{"formula": "Pd3Pt12Ga", "space_group": "P4/mmm", "property": "orbital make-up of the electronic states", "method": {"name": "r²SCAN, with Löwdin's projections of the states", "program": "our DFT code", "known_error": "In our tests on 61 crystals, our DFT code and VASP agreed within 0.05 eV on a centre and 1 point on a share nine times in ten, but another choice of orbitals often changes a share by 10 to 60% of itself, and typically moves a centre by 0.1 eV, or by 0.3 for an early metal's d and 0.7 for a metal's p."}, "notes": ["Our DFT code projects the states on free atoms' orbitals, made orthogonal by Löwdin's method, and our own script averages over energy, so counts and shares are approximate.", "A shell's centre is the mean energy of the middle 80% of its filled states, over all its element's atoms, and its marks are the means around their 10% and 90% points. Its count includes its share of the bonds, so a formally empty shell has one too.", "Energies are from the Fermi level, and states are counted down to −12 eV, or −17 for Ga 4s and Ga 4p. A shell may have gaps between its marks, so its centre is a mean and needn't be a level. Weight in a distant band can pull a mark far out, and the centre too.", "Densities of states are of both spins, and are converged to about 5%, except beside narrow peaks and in dips. Those at the Fermi level are averaged over about 0.1 eV, so beside a steep edge they take in its tail.", "The rest of the states lies in shells that aren't named, such as most elements' outer s, or in no orbital, as between the atoms. Most metals' empty p shells aren't projected on, so their neighbours' counts and shares take in part of that weight.", "These states are calculated without spin–orbit coupling, which would split Pt 5d."], "caution": "The crystal's structure or ground state is in some doubt; see the notes after the results.", "structure": {"cell": {"a": 3.926, "c": 15.678}, "sites": [["Pd", "1a", 0, 0, 0], ["Pd", "2g", 0, 0, 0.2508], ["Pt", "1c", 0.5, 0.5, 0], ["Pt", "1d", 0.5, 0.5, 0.5], ["Pt", "2h", 0.5, 0.5, 0.2519], ["Pt", "4i", 0, 0.5, 0.1251], ["Pt", "4i", 0, 0.5, 0.3784], ["Ga", "1b", 0, 0, 0.5]], "relaxed_in": "r²SCAN", "starting_structure": "a calculated one from the Alexandria database"}, "values": {"filled_shells": {"Pd 4d": {"electrons_per_atom": 9.2, "centre_eV": -2.83, "lower_mark_eV": -5.5, "upper_mark_eV": -0.5}, "Pt 5d": {"electrons_per_atom": 8.9, "centre_eV": -3.36, "lower_mark_eV": -5.9, "upper_mark_eV": -0.7}, "Ga 4s": {"electrons_per_atom": 1.2, "centre_eV": -7.73, "lower_mark_eV": -10.0, "upper_mark_eV": -1.9}, "Ga 4p": {"electrons_per_atom": 2.2, "centre_eV": -5.09, "lower_mark_eV": -7.9, "upper_mark_eV": -1.7}}, "states_at_the_fermi_level_per_eV_per_atom": 1.34, "mean_states_per_eV_per_atom_in_ranges_from_the_fermi_level": {"−1.5 to 0 eV": 1.28, "−0.3 to 0 eV": 1.45, "0 to 0.3 eV": 1.13, "0 to 1.5 eV": 0.51}, "shares_at_the_fermi_level_percent": {"Pt 5d": 74, "Pd 4d": 20, "Ga 4p": 1, "the rest": 5}, "states_at_the_fermi_level_per_eV_per_atom_of_its_element": {"Pd 4d": 1.4, "Pt 5d": 1.33, "Ga 4s": 0.08, "Ga 4p": 0.12}}, "ground_state": {"method": "r²SCAN", "program": "our DFT code", "energy_above_hull_meV_per_atom": 8, "magnetic_order": "antiferromagnetic", "kind_of_order_is_decided_in_this_method": false}, "notes_on_the_results": {"notes": ["Within 1.5 eV of the Fermi level the density of states, per eV and atom and averaged over about 0.1 eV, is highest (1.48) at −0.15 eV. Within 1.5 eV of the Fermi level it is lowest (0.22) at the upper end of that range.", "The remaining notes are on the crystal's structure and ground state.", "The magnetic order is undecided, since the lowest states are too close to rank with confidence. DFT often gives a metal weak moments that the real one lacks, so this one's may not be real.", "The moments vanish in a run with spin–orbit coupling, so the magnetic order that is given may exist only without it."]}, "run_times": {"this_property": ["Our DFT code, r²SCAN single point with density of states (32 atoms, 243 k-points, 867-point k-mesh for the density of states, spin-polarised): 4.1 min on 16 vCPUs (Intel Xeon)."]}}